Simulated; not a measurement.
{"formula": "SrCaTe2", "space_group": "P4/mmm", "property": "band gap", "method": {"name": "HSE06, without phonons or spin–orbit coupling, but for the values that name the coupling", "program": "dft", "known_error": "In our tests on 150 semiconductors to which it gave 1 to 4 eV, HSE06 missed the measured gap by 0.3 eV on average, and was up to about 1 eV too narrow in ionic ones."}, "notes": ["The change that spin–orbit coupling makes to the gap is from HSE06 made self-consistent with it.", "In our tests on 16 gaps under 4 eV, HSE06 with the coupling was 0.2 eV narrower than measured on average, and it can be 1 eV narrower in an ionic crystal."], "caution": "The crystal's structure or ground state is in some doubt; see the notes after the results.", "structure": {"cell": {"a": 4.609, "c": 6.517}, "sites": [["Sr", "1a", 0, 0, 0], ["Ca", "1d", 0.5, 0.5, 0.5], ["Te", "1b", 0, 0, 0.5], ["Te", "1c", 0.5, 0.5, 0]], "relaxed_in": "r²SCAN+rVV10", "starting_structure": "a calculated one from the Alexandria database"}, "values": {"band_gap_eV": 2.37, "gap_type": "direct", "valence_top_at": "Γ", "conduction_bottom_at": "Γ", "least_direct_gap_eV": 2.37, "band_gap_with_spin_orbit_eV": 2.06, "least_direct_gap_with_spin_orbit_eV": 2.06}, "ground_state": {"method": "r²SCAN+rVV10", "program": "dft", "energy_above_hull_meV_per_atom": 22, "band_gap_eV": 1.98, "band_gap_with_spin_orbit_eV": 1.71, "magnetic_order": "none"}, "notes_on_the_results": {"notes": ["The remaining notes are on the crystal's structure and ground state.", "Another structure of this formula, one from Alexandria in space group R-3m, lies 16 meV per atom below the crystal."]}, "run_times": {"this_property": ["HSE06 single point with band energies (4 atoms, 64 k-points, bands at 1 k-point): 5 s on 16 vCPUs (AMD EPYC).", "HSE06 single point (4 atoms, 32 k-points): 6 s on 16 vCPUs (AMD EPYC).", "HSE06+SOC single point (4 atoms, 32 k-points): 24 s on 16 vCPUs (AMD EPYC).", "Together these used 9.3 vCPU-minutes."]}}